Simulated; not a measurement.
{"formula": "C7H5Br2NO2", "space_group": "P-1", "property": "band gap", "method": {"name": "HSE06, without phonons or spin–orbit coupling, but for the values that name the coupling", "program": "dft", "known_error": ""}, "notes": ["HSE06's band edges were sought on its k-mesh, at points where the ground state's bands lie at or near their edges, and where its own levels pointed to a narrower gap. So a place that symmetry doesn't fix is usually taken from those bands, and is only rough.", "Coordinates of k are in the reciprocal axes of the conventional cell."], "values": {"band_gap_eV": 3.65, "gap_type": "indirect", "valence_top_at": "zone-boundary point k = (0.5, 0, 0.5)", "conduction_bottom_at": "near k = (0.24, 0.2, 0.29)", "least_direct_gap_eV": 3.72, "least_direct_gap_at": "near k = (0.48, −0.06, 0.25)", "band_gap_with_spin_orbit_eV": 3.65}, "structure": {"cell": {"a": 4.253, "b": 8.66, "c": 11.623, "alpha": 74.47, "beta": 80.08, "gamma": 79.11}, "sites": [["C", "2i", 0.0299, 0.4862, 0.2223], ["C", "2i", 0.074, 0.2195, 0.8178], ["C", "2i", 0.0849, 0.7709, 0.2798], ["C", "2i", 0.1063, 0.3644, 0.8455], ["C", "2i", 0.1908, 0.482, 0.3169], ["C", "2i", 0.2177, 0.6229, 0.3478], ["C", "2i", 0.2835, 0.3629, 0.9415], ["H", "2i", 0.0061, 0.3754, 0.2003], ["H", "2i", 0.2986, 0.0946, 0.9482], ["H", "2i", 0.309, 0.4788, 0.956], ["H", "2i", 0.3422, 0.619, 0.4225], ["H", "2i", 0.3274, 0.8645, 0.873], ["O", "2i", 0.192, 0.0748, 0.884], ["O", "2i", 0.4196, 0.7531, 0.9091], ["N", "2i", 0.4131, 0.2281, 0.0053], ["Br", "2i", 0.1206, 0.9645, 0.3194], ["Br", "2i", 0.385, 0.2797, 0.4059]], "relaxed_in": "r²SCAN+rVV10", "starting_structure": "a measured one from the Crystallography Open Database"}, "ground_state": {"method": "r²SCAN+rVV10", "program": "dft", "energy_above_hull_meV_per_atom": 372, "band_gap_eV": 2.86, "magnetic_order": "none"}, "notes_on_the_results": {"notes": ["Spin–orbit coupling doesn't change the gap in r²SCAN on this structure, and so is taken not to change HSE06's."]}, "run_times": {"this_property": ["HSE06 single point with band energies (34 atoms, 30 k-points, bands at 8 k-points): 31 s on 32 vCPUs (Intel Xeon).", "r²SCAN single point, 2 runs (34 atoms): 8 s (30 k-points) and 13 s (120 k-points) on 16 vCPUs (AMD EPYC).", "r²SCAN single point with band energies, 3 runs (34 atoms, 30 k-points): from 8 s (bands at 15 k-points) to 17 s (bands at 126 k-points) on 16 vCPUs, summing to 38 s.", "r²SCAN+SOC single point with band energies (34 atoms, 30 k-points, with a search for the band edges over many further k-points): 27 s on 16 vCPUs (AMD EPYC).", "Together these used 39 vCPU-minutes.", "Of these, the runs added for a study of the band edges with spin–orbit coupling (methods run: r²SCAN, r²SCAN+SOC) used 23 vCPU-minutes.", "A calculation may also rest on runs that weren't added for it."]}}